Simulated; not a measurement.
{"formula": "TbH2Br", "space_group": "R-3m", "property": "one free layer's structure and bands, and the energy to peel it off the crystal", "method": {"name": "r²SCAN+rVV10, with HSE06 for the gap that is marked so", "program": "our DFT code", "known_error": "In our tests its exfoliation energies lay within the wide scatter of measurements for three crystals and 35% under the one measurement for a fourth, the gaps of 11 monolayers were on average a fifth narrower than tunnelling spectra give on a substrate (which itself narrows them), and the ionisation energies of three dichalcogenides were within 0.15 eV of the usual values on a substrate, so that with the narrow gaps their affinities came out 0.4 to 0.6 eV too large, while wide-gap BN's ionisation energy was 1.5 eV too small. Those tests were all without HSE06."}, "notes": ["The band edges leave out the 4f levels of Tb, which may really lie in the gap and set the ionisation energy or the affinity.", "The layer's values leave out spin–orbit coupling.", "The shortest contact between the crystal's layers is Br–Br.", "The layer was relaxed with about 14 Å of vacuum between its images, keeping its symmetry, and wasn't tested for distortions or unstable vibrations. Its cell is converged to about 0.3% by its stress, with any steps made between relaxations in fixed cells.", "The space group and the ground state are the bulk crystal's, as are the sizes of the errors in the later notes, though their warnings about the method hold for the layer too.", "The remaining notes are on the crystal's structure and ground state.", "Tb is calculated as trivalent, with its 4f electrons held in the core, so their moment and levels are left out. Its PAW file is pslibrary's, regenerated with an added f projector that was set by agreement with VASP.", "The gap in r²SCAN+rVV10 is typically 20 to 30% too narrow, by our tests."], "caution": "Some of these results are doubtful; see the notes after them.", "values": {"exfoliation_energy_meV_per_Å2": 15.3, "exfoliation_energy_meV_per_atom": 23, "layer_band_gap_eV": 2.09, "layer_gap_is_direct": false, "layer_least_direct_gap_eV": 2.28, "layer_valence_top_at": "Γ", "layer_conduction_bottom_at": "K", "layer_band_gap_hse06_eV": 2.49, "layer_ionisation_energy_eV": 5.41, "layer_electron_affinity_eV": 3.32, "layer_magnetic_order_without_4f_moments": "none", "layer_thickness_between_outermost_nuclei_Å": 7.09, "layer_strain_when_freed_percent": 0.0, "layer_spacing_in_the_crystal_Å": 10.28, "shortest_contact_between_layers_Å": 3.86}, "structure": {"free_layer": {"layer_group_in_its_standard_setting": "p-3m1", "cell": {"a": 3.755, "b": 3.755, "gamma": 120.0}, "columns": ["element", "x", "y", "height_Å"], "atoms": [["Tb", 0.6667, 0.3333, -1.604], ["Tb", 0.3333, 0.6667, 1.604], ["H", 0.0, 0.0, -1.405], ["H", 0.3333, 0.6667, -0.619], ["H", 0.6667, 0.3333, 0.619], ["H", 0.0, 0.0, 1.405], ["Br", 0.3333, 0.6667, -3.543], ["Br", 0.6667, 0.3333, 3.543]], "relaxed_in": "r²SCAN+rVV10"}, "bulk_crystal": {"cell": {"a": 3.755, "c": 30.834}, "sites": [["Tb", "6c", 0, 0, 0.1146], ["H", "6c", 0, 0, 0.1867], ["H", "6c", 0, 0, 0.4544], ["Br", "6c", 0, 0, 0.2816]], "relaxed_in": "r²SCAN+rVV10", "starting_structure": "a calculated one from the Materials Project"}}, "ground_state": {"method": "r²SCAN+rVV10", "program": "our DFT code", "energy_above_hull_meV_per_atom": 0, "magnetic_order_without_4f_moments": "none"}, "notes_on_the_results": {"notes": ["Where the edges lie is less sure than the gap, since other valleys may come close.", "In HSE06, by our DFT code, at the same positions and without spin–orbit coupling, the layer's gap is 2.49 eV, indirect by 0.22 eV. The crystal's gap in HSE06 is 2.39 eV."]}, "run_times": {"this_property": ["Our DFT code, r²SCAN+rVV10 single point, 5 runs (8 atoms): from 5 s to 9 s (both of those: 108 k-points) on 4 vCPUs (AMD EPYC), summing to 32 s.", "Our DFT code, r²SCAN+rVV10 relaxation in a fixed cell, 2 runs (8 atoms, 2 steps): 6 s (36 k-points, cell with vacuum) and 7 s (108 k-points) on 4 vCPUs (AMD EPYC).", "Our DFT code, r²SCAN+rVV10 single point with band energies, 3 runs (8 atoms, 36 k-points, cell with vacuum): from 5 s (bands at 21 k-points) to 12 s (bands at 34 k-points) on 4 vCPUs (AMD EPYC), summing to 27 s.", "Our DFT code, HSE06 single point with band energies, 2 runs (8 atoms, bands at 2 k-points): 30 s (36 k-points, cell with vacuum) and 37 s (100 k-points) on 16 vCPUs (AMD EPYC).", "Together these used 23 vCPU-minutes."]}}